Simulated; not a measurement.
{"formula": "Ca3Ni2Pd6Pt", "space_group": "R-3m", "property": "relaxed structure and formation energy", "method": {"name": "r²SCAN", "program": "dft", "known_error": "On magnetic metals in our tests, it missed measured formation enthalpies by 0.08 eV per atom and volumes by 2% on average. Its competing phases and elements may have used any of our builds. Put on one zero, their energies agreed within 0.13 meV per atom in nine of ten, but about one magnetic run in fifty ended in another state."}, "notes": ["A learned potential took the relaxation's first steps, and DFT finished it. No distortion of lower symmetry was looked for, except any that an order of spins or orbitals brings, so the crystal may be unstable against one.", "The values with spin–orbit coupling rest on a further run, with no atom moved and the spins started along c. All the others leave it out.", "The hull is built from a list of measured and predicted phases of these elements, in the same method. Most of those were relaxed by a learned potential and then loosely by DFT, which in a few left the potential's cell as it was.", "In our tests the cohesive energies of 22 transition metals missed by 0.4 eV per atom on average, and a compound carries its elements' errors in proportion.", "The states at the Fermi level are averaged over about 0.1 eV.", "A label such as Ca1 counts that element's sites, in the structure's order.", "Our list of phases has no other structure of this formula, so none was compared.", "r²SCAN can give a metal moments that are too large, or that the real one lacks, and can choose the wrong order."], "structure": {"cell": {"a": 5.354, "c": 25.467}, "sites": [["Ca", "3a", 0, 0, 0], ["Ca", "6c", 0, 0, 0.1401], ["Ni", "6c", 0, 0, 0.3328], ["Pd", "18h", 0.166, 0.834, 0.2544], ["Pt", "3b", 0, 0, 0.5]], "relaxed_in": "r²SCAN", "before_relaxation": {"source": "a calculated one from the Open Quantum Materials Database", "space_group": "R-3m", "cell": {"a": 5.395, "c": 25.616}, "sites": [["Ca", "3a", 0, 0, 0], ["Ca", "6c", 0, 0, 0.1404], ["Ni", "6c", 0, 0, 0.333], ["Pd", "18h", 0.1656, 0.8344, 0.2537], ["Pt", "3b", 0, 0, 0.5]]}}, "values": {"formation_energy_eV_per_atom": -0.522, "energy_above_hull_meV_per_atom": 68, "cohesive_energy_eV_per_atom": 4.34, "band_gap_eV": 0.0, "states_at_fermi_level_per_eV_per_atom": 0.52, "unenhanced_sommerfeld_coefficient_mJ_per_K2_per_mol_of_atoms": 1.22, "density_g_per_cm3": 8.44, "volume_Å3_per_atom": 17.56, "magnetic_order": "antiferromagnetic", "kind_of_order_is_decided_in_this_method": true, "net_moment_μB_per_formula_unit": 0.0, "formation_energy_with_spin_orbit_eV_per_atom": -0.515, "band_gap_with_spin_orbit_eV": 0.0, "states_at_fermi_level_with_spin_orbit_per_eV_per_atom": 0.53, "dimensions_of_bonding": 3, "is_polar": false, "nearest_neighbours_Å": {"Ni–Pd": 2.52, "Pd–Pt": 2.72, "Ca–Ni": 3.09, "Ca–Pd": 3.1}, "neighbours": {"Ca1": "6 Ni at 3.09 Å, 12 Pd at 3.35 Å and 2 Ca at 3.57 Å", "Ca2": "9 Pd (6 at 3.10 and 3 at 3.29 Å), 3 Pt at 3.16 Å and 4 Ca (3 at 3.38 and 1 at 3.57 Å)", "Ni": "6 Pd (3 at 2.52 and 3 at 2.55 Å), 3 Ca at 3.09 Å and 3 Ni at 3.09 Å", "Pd": "2 Ni at 2.52 and 2.55 Å, 4 Pd (2 at 2.67 and 2 at 2.69 Å), 1 Pt at 2.72 Å and 5 Ca (2 at 3.10, 1 at 3.29 and 2 at 3.35 Å) [icosahedron]", "Pt": "6 Pd at 2.72 Å and 6 Ca at 3.16 Å [icosahedron]"}, "lowest_mixture_of_other_formulas": [{"formula": "Ca2Pd3Pt", "space_group": "R-3m", "share_of_atoms": 0.333, "formation_energy_eV_per_atom": -0.798, "structure_is_by_analogy": true}, {"formula": "Ca3Pd8Pt", "space_group": "R-3m", "share_of_atoms": 0.333, "formation_energy_eV_per_atom": -0.614, "structure_is_from": "OQMD"}, {"formula": "CaPd2", "space_group": "Fd-3m", "share_of_atoms": 0.167, "formation_energy_eV_per_atom": -0.716, "structure_is_from": "the Materials Project"}, {"formula": "Ni", "share_of_atoms": 0.167}], "energy_above_that_mixture_meV_per_atom": 68}, "notes_on_the_results": {"notes": ["The formation energy is relative to fcc Ca, ferromagnetic fcc Ni, fcc Pd (ferromagnetic in r²SCAN, unlike the real metal; the moments lower that metal by about 10 meV per Pd atom) and fcc Pt."]}, "run_times": {"relaxation_and_ground_state": ["The learned potential PET-OMat, first guess at the structure, which DFT may not use (12 atoms): 7 s on 4 vCPUs (AMD EPYC).", "r²SCAN single point, 5 runs (12 atoms): from 20 s (242 k-points, light settings) to 41 s (256 k-points, spin-polarised, light settings) on 4 vCPUs (Intel Xeon), summing to 2.6 min.", "r²SCAN single point, 9 runs (spin-polarised): from 26 s (24 atoms, 121 k-points, light settings) to 92 s (24 atoms, 128 k-points, light settings) on 16 vCPUs, summing to 8.5 min.", "r²SCAN relaxation (12 atoms, 196 k-points, spin-polarised, 5 steps): 13 s on 16 vCPUs (AMD EPYC).", "r²SCAN single point with band energies (24 atoms, 256 k-points, bands at 88 k-points, spin-polarised): 78 s on 16 vCPUs (AMD EPYC).", "r²SCAN single point with density of states (24 atoms, 64 k-points, 512-point k-mesh for the density of states, spin-polarised): 1.8 min on 16 vCPUs (Intel Xeon).", "r²SCAN+SOC single point with density of states (24 atoms, 64 k-points, 512-point k-mesh for the density of states): 1.9 min on 16 vCPUs (AMD EPYC).", "Together these used 3.8 vCPU-hours."]}}